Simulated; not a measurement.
{"film": "amorphous SiBCN with 8% H", "gas": "HF", "bond": "B–N", "reaction": "B–N + HF → B–F + H–N", "method": "Plane-wave PAW DFT in VASP 6.6.1, at Γ, in fixed periodic cells with one molecule and no spin. The learned potential PET-MAD, with D3(BJ), proposed paths from each bond's roomiest sides, chose the bonds that DFT repeats, and chose the optimiser's steps. r²SCAN+rVV10 converged every minimum and saddle on its own forces at 400 eV, and relaxed down both sides of each saddle. Vibrations, and the energies that an outcome or a doubt quotes, are also at those settings. The other energies are single points at those structures, at 600 eV and with harder PAW datasets for most non-metals, in r²SCAN+rVV10, r²SCAN, rev-vdW-DF2 and PBE0-D3(BJ), of which the last three may prefer other structures. The top and the products were also tried as a triplet and with opposed spins, in r²SCAN+rVV10.", "cells": "The film is modelled by 5 periodic cells, with no surface, which were chosen from 12 for a low energy and a wide gap. Each was built from chosen groups, with no dangling bond, by Wooten, Winer and Weaire's bond switching on our own rough springs, at a chosen 2.3 g/cm³, so its chemistry is assumed, and a deposited film has more defects. The learned potential PET-MAD-S 1.6 then relaxed each, with or without a brief anneal, and kept whichever of 20 or more local disturbances lowered it, and r²SCAN+rVV10 relaxed it to zero stress. Relaxing them broke a few bonds in four of the five, so their gaps and their easiest reactions may be those of defects. This record uses 3 of them, with their atoms relaxed again in VASP.", "atoms_in_a_cell": {"Si": 28, "B": 24, "N": 54, "C": 8, "H": 10}, "check_against_measurements": "These reactions missed our check against the literature, which is thin, and covers only H₂O and H₂ at Si–O, Ge–O, Si–Si and Si–N. With zero-point energies, r²SCAN+rVV10's lowest energies of reaction were 0.5 to 1.6 eV under four measured enthalpies, in silica, a sodium silicate and amorphous silicon, with one sign right. That mean error of 1.1 eV, or 530% of their size, misses both our first mark of 35% and the looser 0.3 eV that replaced it. Looking afterwards, we found each measured value between our lowest and typical ones, so these quickly made cells' most strained bonds are probably weaker than those that such measurements see. Only two of three measured orders were right, as H₂ came out harder to free from silicon than from its nitride. Two barriers met their mark of 25% on average, which says little: H₂'s release from silicon was 36% too high, and SiO₂'s typical barrier for H₂O matched a value that a model only extrapolates from the growth of cracks.", "known_errors": "In 14 such reactions of small molecules, all four functionals put the top too low against CCSD(T), by 0.16 to 0.23 eV on average (12 to 18%). So their agreement doesn't bound the error, and a rate may be 10³ to 10⁴ times too high at 25 °C, though tunnelling would raise the true one. Their energies of reaction were 0.03 to 0.05 eV off (4 to 8%). At 26 bonds in films, none of them a sulphide or selenide, our second DFT code agreed in r²SCAN+rVV10 to about 0.01 eV (1 to 2%). So did a 2×2×2 mesh, but for In₂O₃ and silicon's Si–Si, where it was 0.05 to 0.08 eV higher (3 to 13%). The search can miss the molecule's lowest pose near a bond, which leaves a barrier too low. The rest is by the learned potential. In a cell twice as wide, tops moved by 0.05 eV on average (3%) and products by 0.08 eV (13%), mostly down. The choice of random bonds leaves a typical value unsure by about 0.2 eV (11% of a top, and 27% of an energy of reaction), and a lowest value depends on these cells' few most strained bonds. In eight cases of silicon's compounds with no metal, a search with twice the effort moved no lowest or median top or energy of reaction by over 0.07 eV (7% of their mean size).", "definitions": "The molecule H–Y splits across one of the film's bonds M–X, to give M–Y and X–H. Here M is B, X is N, and Y is the molecule's F. Energies over the free gas include the strain of making room in a cell of fixed volume, which a surface would spare, and which can outweigh the bonds' own energies in a dense film or for a large molecule. The molecule reacts alone, inside the film. A second molecule, a surface, a charge or a radical can lower the barrier greatly. Other reactions, as where H goes to an atom that isn't bonded to M, weren't searched, and may be easier or end lower. These products too may lie lower once they have moved further apart. The top is the path's highest saddle, and the barrier counts from the lowest minimum found before it, which is usually the intact molecule near the bond or bound to M. Its way through the film to that minimum isn't included, and may be the slower step. The potential also proposed other forms of the molecule and of the products near the path's two ends, and the ways between those and the path weren't followed. The energy of reaction is that of the products' lowest form found. Where the film relaxed lower once the gas was taken away, energies count from that. Rates are for one bond, by harmonic transition-state theory, with no tunnelling or back reaction. Only the molecule, M, X and X's own H vibrate, none more softly than 60 cm⁻¹. A prefactor goes with the barrier as given, and so holds the zero-point term. The rate at 1 bar is the rate once there times the chance that a molecule is there, in equilibrium with an ideal gas, and free energies have each gas at 1 bar. The film needn't last at these temperatures.", "search": "The cells have 175 such bonds. The potential searched 24 at random, and 24 more whose tops or products were their cell's lowest in a quicker look at the rest. At the random ones it found a saddle at 10, other bonds reacting too or instead at 5, the molecule splitting at another bond first at 4, no path at 3 and products that didn't last at 2. Those counts aren't DFT's.", "summary_eV": {"the lowest top over the free gas": {"r²SCAN+rVV10": -0.62, "r²SCAN": -0.44, "rev-vdW-DF2": -0.49, "PBE0-D3(BJ)": -0.48, "note": "By the potential, the molecule splits at another bond first at 4 of 24 random bonds, so it may have easier ways to react. M and X stay bonded."}, "the barrier at the bond with the lowest top": {"r²SCAN+rVV10": 0.14, "r²SCAN": 0.13, "rev-vdW-DF2": 0.18, "PBE0-D3(BJ)": 0.14, "note": "By the potential, the molecule splits at another bond first at 4 of 24 random bonds, so it may have easier ways to react. M and X stay bonded."}, "the lowest energy of reaction": {"r²SCAN+rVV10": -2.73, "r²SCAN": -2.56, "rev-vdW-DF2": -2.54, "PBE0-D3(BJ)": -2.69, "note": "M and X stay bonded."}, "a typical top over the free gas": {"r²SCAN+rVV10": 0.69, "r²SCAN": 0.87, "rev-vdW-DF2": 0.78, "PBE0-D3(BJ)": 0.83, "note": "It's over 3 bonds. The potential found a path of this reaction's own at only 10 of 24 random bonds. M and X stay bonded at 2 of them. A doubt at one of them: The path's stretches weren't all joined by saddles' own descents, so it may have a further hump."}, "a typical barrier": {"r²SCAN+rVV10": 0.66, "r²SCAN": 0.65, "rev-vdW-DF2": 0.65, "PBE0-D3(BJ)": 0.67, "note": "It's over 3 bonds. The potential found a path of this reaction's own at only 10 of 24 random bonds. M and X stay bonded at 2 of them. A doubt at one of them: The path's stretches weren't all joined by saddles' own descents, so it may have a further hump."}, "a typical energy of reaction": {"r²SCAN+rVV10": -0.71, "r²SCAN": -0.53, "rev-vdW-DF2": -0.58, "PBE0-D3(BJ)": -0.68, "note": "It's over 3 bonds. The potential found a path of this reaction's own at only 10 of 24 random bonds. M and X stay bonded at 2 of them."}}, "methods_agree_on": {"the sign of the lowest energy of reaction": true, "the sign of a typical energy of reaction": true, "the order of the bonds' tops": true, "the order of their energies of reaction": true}, "bonds": [{"cell": 1, "atoms_M_and_X": [30, 64], "chosen_for": "being typical", "outcome": "The path has one saddle. M and X stay bonded in the products.", "over_the_free_gas_and_the_bare_film_eV": {"before the top": {"r²SCAN+rVV10": -0.88, "r²SCAN": -0.7, "rev-vdW-DF2": -0.8, "PBE0-D3(BJ)": -0.75}, "top": {"r²SCAN+rVV10": 0.61, "r²SCAN": 0.78, "rev-vdW-DF2": 0.69, "PBE0-D3(BJ)": 0.76}, "products": {"r²SCAN+rVV10": -0.15, "r²SCAN": 0.01, "rev-vdW-DF2": -0.03, "PBE0-D3(BJ)": -0.06}}, "barrier_eV": {"r²SCAN+rVV10": 1.49, "r²SCAN": 1.48, "rev-vdW-DF2": 1.49, "PBE0-D3(BJ)": 1.51}, "r²SCAN+rVV10": {"zero-point_energies_to_add_eV": {"before the top": 0.06, "top": -0.03, "products": 0.12}, "top's_imaginary_wavenumber_with_the_rest_of_the_film_held_per_cm": 866, "bare_film": {"M's_neighbours_Å": "N 1.43, N 1.47, N 1.47", "X's_neighbours_Å": "B 1.43, B 1.45, B 1.51", "angles_at_X_from_M_degrees": [111, 123], "distances_Å": {"M–X": 1.43}, "Bader_charges": {"M": 2.26, "X": -2.26}, "gap_at_Γ_eV": {"r²SCAN+rVV10": 2.67, "PBE0-D3(BJ)": 4.09}}, "before the top": {"distances_Å": {"M–X": 1.43, "M–Y": 3.48, "Y–H": 0.99, "X–H": 3.39}, "Bader_charges": {"M": 2.26, "X": -2.26, "Y": -0.81, "H": 0.71}, "Y's_neighbours_Å": "H 0.99", "gap_at_Γ_eV": {"r²SCAN+rVV10": 2.67, "PBE0-D3(BJ)": 4.11}}, "top": {"distances_Å": {"M–X": 1.53, "M–Y": 1.86, "Y–H": 1.25, "X–H": 1.23}, "Bader_charges": {"M": 2.29, "X": -2.17, "Y": -0.77, "H": 0.6}, "gap_at_Γ_eV": {"r²SCAN+rVV10": 2.68, "PBE0-D3(BJ)": 4.11}}, "products": {"distances_Å": {"M–X": 1.61, "M–Y": 1.44, "Y–H": 2.06, "X–H": 1.05}, "Bader_charges": {"M": 2.34, "X": -2.0, "Y": -0.86, "H": 0.49}, "Y's_neighbours_Å": "B 1.44", "gap_at_Γ_eV": {"r²SCAN+rVV10": 2.68, "PBE0-D3(BJ)": 4.11}}, "atoms_about_M_at_the_top_Å": "B(M) 0.00 0.00 0.00; N -0.66 1.22 0.48; N -0.39 -1.32 0.53; N(X) 0.63 0.02 -1.40; H(H) 1.59 0.08 -0.63; F(Y) 1.75 0.25 0.60; B 0.66 -1.36 -1.95; B -1.01 1.27 1.87; Si -1.21 -1.12 1.97; B 0.05 -2.63 0.10; B 0.81 1.34 -2.19; N -0.53 0.25 2.76; Si -0.90 2.63 -0.47; N 0.83 -2.54 -1.12; N 0.17 2.57 -1.78; H -1.36 0.75 -2.90; H 3.01 -0.37 1.78; N 0.56 -1.65 -3.34; N 1.80 1.27 -3.20; N -0.89 0.73 -3.81; N 3.46 -1.84 -0.87; H 2.13 0.35 -3.45; H 2.51 1.19 3.03; N 4.03 -0.50 1.86", "rates": {"25 °C": {"log10_prefactor_per_s": 13.5, "log10_rate_once_there_per_s": -11.7, "log10_rate_at_1_bar_per_s": -11.7, "its_range_over_the_methods": [-12.1, -11.6], "free_energy_of_reaction_eV": 0.4}, "400 °C": {"log10_prefactor_per_s": 12.7, "log10_rate_once_there_per_s": 1.6, "log10_rate_at_1_bar_per_s": 1.0, "its_range_over_the_methods": [-0.1, 1.0], "free_energy_of_reaction_eV": 1.0}, "900 °C": {"log10_prefactor_per_s": 12.5, "log10_rate_once_there_per_s": 6.1, "log10_rate_at_1_bar_per_s": 3.1, "its_range_over_the_methods": [2.3, 3.1], "free_energy_of_reaction_eV": 1.79}}}}, {"cell": 1, "atoms_M_and_X": [33, 56], "chosen_for": "being typical", "outcome": "The path has 2 saddles. With the final settings and zero-point energies next to no barrier is left, so it has no rate.", "over_the_free_gas_and_the_bare_film_eV": {"before the top": {"r²SCAN+rVV10": 0.73, "r²SCAN": 0.95, "rev-vdW-DF2": 0.81, "PBE0-D3(BJ)": 0.9}, "top": {"r²SCAN+rVV10": 0.77, "r²SCAN": 0.97, "rev-vdW-DF2": 0.83, "PBE0-D3(BJ)": 0.93}, "products": {"r²SCAN+rVV10": -1.11, "r²SCAN": -0.91, "rev-vdW-DF2": -1.06, "PBE0-D3(BJ)": -1.2}}, "barrier_eV": {"r²SCAN+rVV10": 0.03, "r²SCAN": 0.03, "rev-vdW-DF2": 0.02, "PBE0-D3(BJ)": 0.03}, "r²SCAN+rVV10": {"zero-point_energies_to_add_eV": {"before the top": 0.07, "top": 0.02, "products": 0.15}, "top's_imaginary_wavenumber_with_the_rest_of_the_film_held_per_cm": 77, "each_step's_start,_saddle_and_end_over_the_path's_start,_at_the_search's_settings,_eV": [[0.0, 0.02, -2.09], [-2.4, -1.56, -1.88]], "bare_film": {"M's_neighbours_Å": "N 1.43, N 1.43, N 1.46", "X's_neighbours_Å": "B 1.46, Si 1.68, Si 1.71", "angles_at_X_from_M_degrees": [81, 83], "distances_Å": {"M–X": 1.46}, "Bader_charges": {"M": 2.21, "X": -2.3}, "gap_at_Γ_eV": {"r²SCAN+rVV10": 2.67, "PBE0-D3(BJ)": 4.09}}, "before the top": {"distances_Å": {"M–X": 1.49, "M–Y": 2.41, "Y–H": 0.98, "X–H": 1.72}, "Bader_charges": {"M": 2.22, "X": -2.28, "Y": -0.8, "H": 0.71}, "Y's_neighbours_Å": "H 0.98", "gap_at_Γ_eV": {"r²SCAN+rVV10": 2.67, "PBE0-D3(BJ)": 4.1}}, "top": {"distances_Å": {"M–X": 1.5, "M–Y": 2.29, "Y–H": 1.06, "X–H": 1.42}, "Bader_charges": {"M": 2.23, "X": -2.25, "Y": -0.8, "H": 0.65}, "gap_at_Γ_eV": {"r²SCAN+rVV10": 2.68, "PBE0-D3(BJ)": 4.11}}, "products": {"distances_Å": {"M–X": 2.86, "M–Y": 1.36, "Y–H": 4.22, "X–H": 1.01}, "Bader_charges": {"M": 2.33, "X": -2.06, "Y": -0.87, "H": 0.49}, "Y's_neighbours_Å": "B 1.36", "other_bonds_changed": {"made": {"B–N(X)": 1, "B–N": 1}}, "gap_at_Γ_eV": {"r²SCAN+rVV10": 2.92, "PBE0-D3(BJ)": 4.46}}, "atoms_about_M_at_the_top_Å": "B(M) 0.00 0.00 0.00; N -0.03 -0.89 -1.09; N -0.80 0.64 0.99; N(X) 1.38 -0.09 0.59; H(H) 1.35 1.18 -0.04; Si 0.43 -0.20 2.04; Si 1.57 -1.33 -0.55; F(Y) 0.98 1.97 -0.64; Si -1.28 -0.56 -2.13; Si -1.42 2.26 0.95; N -2.65 -0.21 -1.09; N 0.28 -1.91 2.24; C 1.55 -2.97 0.23; N 1.55 0.86 -2.90; B 0.40 1.75 -2.96; N 2.92 -1.04 -1.56; N 1.33 0.63 3.20; B 1.43 -2.68 1.79; N -0.29 3.59 0.77; N 3.55 1.23 1.09; Si 3.18 0.65 -2.22; B 3.20 2.27 0.23; H 3.96 0.37 0.73; Si 3.00 1.08 2.73; N 3.55 2.14 -1.24; B 1.00 4.04 1.42; B -0.16 4.42 -0.44; C 2.58 3.50 1.10", "rates": {"25 °C": {"free_energy_of_reaction_eV": -0.54}, "400 °C": {"free_energy_of_reaction_eV": 0.06}, "900 °C": {"free_energy_of_reaction_eV": 0.85}}}, "doubts": ["Some of these results are doubtful; see the notes after them."], "notes_on_the_results": {"doubts": ["The path's stretches weren't all joined by saddles' own descents, so it may have a further hump."]}}, {"cell": 1, "atoms_M_and_X": [52, 113], "chosen_for": "a low top and low products", "outcome": "The path has 2 saddles. M and X stay bonded in the products.", "over_the_free_gas_and_the_bare_film_eV": {"before the top": {"r²SCAN+rVV10": -0.75, "r²SCAN": -0.57, "rev-vdW-DF2": -0.66, "PBE0-D3(BJ)": -0.62}, "top": {"r²SCAN+rVV10": -0.62, "r²SCAN": -0.44, "rev-vdW-DF2": -0.49, "PBE0-D3(BJ)": -0.48}, "products": {"r²SCAN+rVV10": -2.73, "r²SCAN": -2.56, "rev-vdW-DF2": -2.54, "PBE0-D3(BJ)": -2.69}}, "barrier_eV": {"r²SCAN+rVV10": 0.14, "r²SCAN": 0.13, "rev-vdW-DF2": 0.18, "PBE0-D3(BJ)": 0.14}, "r²SCAN+rVV10": {"zero-point_energies_to_add_eV": {"before the top": 0.07, "top": 0.04, "products": 0.16}, "top's_imaginary_wavenumber_with_the_rest_of_the_film_held_per_cm": 77, "each_step's_start,_saddle_and_end_over_the_path's_start,_at_the_search's_settings,_eV": [[0.0, 0.12, -1.12], [-1.12, -0.86, -2.02]], "bare_film": {"M's_neighbours_Å": "N 1.45, N 1.47, N 1.49", "X's_neighbours_Å": "H 1.02, B 1.44, B 1.45", "angles_at_X_from_M_degrees": [104, 118], "distances_Å": {"M–X": 1.45}, "Bader_charges": {"M": 2.28, "X": -2.0}, "gap_at_Γ_eV": {"r²SCAN+rVV10": 2.67, "PBE0-D3(BJ)": 4.09}}, "before the top": {"distances_Å": {"M–X": 1.45, "M–Y": 2.66, "Y–H": 0.98, "X–H": 2.41}, "Bader_charges": {"M": 2.29, "X": -1.99, "Y": -0.8, "H": 0.73}, "Y's_neighbours_Å": "H 0.98", "gap_at_Γ_eV": {"r²SCAN+rVV10": 2.67, "PBE0-D3(BJ)": 4.1}}, "top": {"distances_Å": {"M–X": 1.47, "M–Y": 2.57, "Y–H": 1.01, "X–H": 1.55}, "Bader_charges": {"M": 2.28, "X": -1.99, "Y": -0.79, "H": 0.71}, "gap_at_Γ_eV": {"r²SCAN+rVV10": 2.68, "PBE0-D3(BJ)": 4.1}}, "products": {"distances_Å": {"M–X": 1.59, "M–Y": 1.43, "Y–H": 2.54, "X–H": 1.03}, "Bader_charges": {"M": 2.34, "X": -1.74, "Y": -0.86, "H": 0.45}, "Y's_neighbours_Å": "B 1.43", "gap_at_Γ_eV": {"r²SCAN+rVV10": 2.72, "PBE0-D3(BJ)": 4.14}}, "atoms_about_M_at_the_top_Å": "B(M) 0.00 0.00 0.00; N 0.30 1.42 0.21; N -0.93 -0.80 0.82; N(X) 1.04 -0.70 -0.78; H(H) 0.61 0.13 -2.02; H 0.75 -1.61 -1.19; B 1.36 1.20 1.22; B 2.08 -0.94 0.25; C 1.67 -0.32 1.69; Si 0.03 -0.75 2.36; F(Y) -0.07 0.73 -2.46; B 0.66 2.27 -1.01; Si -1.98 -2.06 0.24; H -2.16 1.39 -1.75; N 2.13 2.29 -1.15; N 3.27 -1.75 -0.04; N 0.23 -2.95 -2.25; C 0.00 3.56 -1.67; N 1.74 -0.86 -3.74; H 0.95 -0.43 -4.21", "rates": {"25 °C": {"log10_prefactor_per_s": 12.5, "log10_rate_once_there_per_s": 10.2, "log10_rate_at_1_bar_per_s": 10.2, "its_range_over_the_methods": [9.5, 10.2], "free_energy_of_reaction_eV": -2.16}, "400 °C": {"log10_prefactor_per_s": 12.2, "log10_rate_once_there_per_s": 11.2, "log10_rate_at_1_bar_per_s": 9.6, "its_range_over_the_methods": [8.3, 9.6], "free_energy_of_reaction_eV": -1.55}, "900 °C": {"log10_prefactor_per_s": 12.1, "log10_rate_once_there_per_s": 11.6, "log10_rate_at_1_bar_per_s": 7.8, "its_range_over_the_methods": [7.0, 7.8], "free_energy_of_reaction_eV": -0.75}}}}, {"cell": 3, "atoms_M_and_X": [38, 63], "chosen_for": "being typical", "outcome": "The path has one saddle. M and X stay bonded in the products.", "over_the_free_gas_and_the_bare_film_eV": {"before the top": {"r²SCAN+rVV10": 0.24, "r²SCAN": 0.42, "rev-vdW-DF2": 0.39, "PBE0-D3(BJ)": 0.35}, "top": {"r²SCAN+rVV10": 0.68, "r²SCAN": 0.85, "rev-vdW-DF2": 0.82, "PBE0-D3(BJ)": 0.81}, "products": {"r²SCAN+rVV10": -0.86, "r²SCAN": -0.7, "rev-vdW-DF2": -0.66, "PBE0-D3(BJ)": -0.79}}, "barrier_eV": {"r²SCAN+rVV10": 0.45, "r²SCAN": 0.43, "rev-vdW-DF2": 0.42, "PBE0-D3(BJ)": 0.46}, "r²SCAN+rVV10": {"zero-point_energies_to_add_eV": {"before the top": 0.08, "top": -0.03, "products": 0.12}, "top's_imaginary_wavenumber_with_the_rest_of_the_film_held_per_cm": 765, "bare_film": {"M's_neighbours_Å": "N 1.42, N 1.51, C 1.60", "X's_neighbours_Å": "B 1.51, Si 1.75, Si 1.82", "angles_at_X_from_M_degrees": [124, 140], "distances_Å": {"M–X": 1.51}, "Bader_charges": {"M": 2.16, "X": -2.26}, "gap_at_Γ_eV": {"r²SCAN+rVV10": 2.25, "PBE0-D3(BJ)": 3.82}}, "before the top": {"distances_Å": {"M–X": 1.53, "M–Y": 2.02, "Y–H": 0.97, "X–H": 2.39}, "Bader_charges": {"M": 2.19, "X": -2.26, "Y": -0.8, "H": 0.74}, "Y's_neighbours_Å": "H 0.97", "gap_at_Γ_eV": {"r²SCAN+rVV10": 2.26, "PBE0-D3(BJ)": 3.83}}, "top": {"distances_Å": {"M–X": 1.62, "M–Y": 1.87, "Y–H": 1.13, "X–H": 1.31}, "Bader_charges": {"M": 2.18, "X": -2.16, "Y": -0.77, "H": 0.62}, "gap_at_Γ_eV": {"r²SCAN+rVV10": 2.27, "PBE0-D3(BJ)": 3.85}}, "products": {"distances_Å": {"M–X": 1.76, "M–Y": 1.43, "Y–H": 2.46, "X–H": 1.03}, "Bader_charges": {"M": 2.25, "X": -1.87, "Y": -0.88, "H": 0.39}, "Y's_neighbours_Å": "B 1.43", "gap_at_Γ_eV": {"r²SCAN+rVV10": 2.3, "PBE0-D3(BJ)": 3.88}}, "atoms_about_M_at_the_top_Å": "B(M) 0.00 0.00 0.00; N 0.87 0.10 1.11; C -0.93 -1.27 -0.24; N(X) 0.37 1.03 -1.19; H(H) -0.84 1.32 -0.77; F(Y) -1.38 1.25 0.22; B 1.59 1.38 1.14; B -0.10 -2.55 -0.23; B -1.94 -1.23 -1.50; B -1.76 -1.83 1.14; Si 1.91 -0.91 1.98; N 0.97 -2.63 0.74; Si 1.49 0.75 -2.53; N 2.75 1.47 0.32; Si 0.83 2.86 -1.38; H -2.95 1.79 0.46; H -1.50 3.27 -1.41; N -0.62 3.69 -1.11; N 0.84 -0.05 -3.93; N 1.44 2.45 -2.91; H -1.95 2.30 2.86; N -1.78 3.22 2.44; N -3.65 2.53 0.41", "rates": {"25 °C": {"log10_prefactor_per_s": 14.6, "log10_rate_once_there_per_s": 7.0, "log10_rate_at_1_bar_per_s": -5.2, "its_range_over_the_methods": [-8.1, -5.2], "free_energy_of_reaction_eV": -0.32}, "400 °C": {"log10_prefactor_per_s": 13.7, "log10_rate_once_there_per_s": 10.4, "log10_rate_at_1_bar_per_s": 0.7, "its_range_over_the_methods": [-0.5, 0.7], "free_energy_of_reaction_eV": 0.27}, "900 °C": {"log10_prefactor_per_s": 13.5, "log10_rate_once_there_per_s": 11.6, "log10_rate_at_1_bar_per_s": 2.9, "its_range_over_the_methods": [2.2, 2.9], "free_energy_of_reaction_eV": 1.03}}}}, {"cell": 3, "atoms_M_and_X": [51, 113], "chosen_for": "a low top", "outcome": "The path has 2 saddles. The barrier counts from another minimum of the molecule's, which lies 0.06 eV under the path's start. M and X stay bonded in the products.", "over_the_free_gas_and_the_bare_film_eV": {"before the top": {"r²SCAN+rVV10": -0.69, "r²SCAN": -0.54, "rev-vdW-DF2": -0.65, "PBE0-D3(BJ)": -0.61}, "top": {"r²SCAN+rVV10": -0.2, "r²SCAN": -0.02, "rev-vdW-DF2": -0.12, "PBE0-D3(BJ)": -0.06}, "products": {"r²SCAN+rVV10": -1.08, "r²SCAN": -0.9, "rev-vdW-DF2": -1.03, "PBE0-D3(BJ)": -0.95}}, "barrier_eV": {"r²SCAN+rVV10": 0.49, "r²SCAN": 0.52, "rev-vdW-DF2": 0.53, "PBE0-D3(BJ)": 0.55}, "r²SCAN+rVV10": {"zero-point_energies_to_add_eV": {"before the top": 0.06, "top": 0.0, "products": 0.13}, "top's_imaginary_wavenumber_with_the_rest_of_the_film_held_per_cm": 272, "each_step's_start,_saddle_and_end_over_the_path's_start,_at_the_search's_settings,_eV": [[0.0, 0.39, -0.64], [-0.71, 0.12, -0.49]], "bare_film": {"M's_neighbours_Å": "N 1.44, N 1.46, N 1.47", "X's_neighbours_Å": "H 1.01, B 1.44, Si 1.73", "angles_at_X_from_M_degrees": [116, 118], "distances_Å": {"M–X": 1.44}, "Bader_charges": {"M": 2.27, "X": -1.93}, "gap_at_Γ_eV": {"r²SCAN+rVV10": 2.25, "PBE0-D3(BJ)": 3.82}}, "before the top": {"distances_Å": {"M–X": 1.44, "M–Y": 4.15, "Y–H": 0.97, "X–H": 4.36}, "Bader_charges": {"M": 2.27, "X": -1.93, "Y": -0.8, "H": 0.72}, "Y's_neighbours_Å": "H 0.97", "gap_at_Γ_eV": {"r²SCAN+rVV10": 2.23, "PBE0-D3(BJ)": 3.81}}, "top": {"distances_Å": {"M–X": 1.49, "M–Y": 2.49, "Y–H": 1.09, "X–H": 1.47}, "Bader_charges": {"M": 2.27, "X": -1.86, "Y": -0.78, "H": 0.66}, "gap_at_Γ_eV": {"r²SCAN+rVV10": 2.21, "PBE0-D3(BJ)": 3.79}}, "products": {"distances_Å": {"M–X": 1.63, "M–Y": 1.43, "Y–H": 2.21, "X–H": 1.04}, "Bader_charges": {"M": 2.34, "X": -1.66, "Y": -0.87, "H": 0.47}, "Y's_neighbours_Å": "B 1.43", "gap_at_Γ_eV": {"r²SCAN+rVV10": 2.17, "PBE0-D3(BJ)": 3.73}}, "atoms_about_M_at_the_top_Å": "B(M) 0.00 0.00 0.00; N 0.39 1.35 0.30; N 0.57 -0.93 -0.95; N(X) -1.08 -0.71 0.73; H(H) -1.76 -0.48 -0.55; H -1.58 -0.16 1.43; B 0.70 1.40 1.73; F(Y) -1.97 -0.04 -1.53; B 1.28 2.03 -0.83; Si 1.54 -2.21 -0.35; Si -0.56 -2.35 1.29; Si 1.29 -0.25 -2.41; N 2.21 0.97 -1.46; N 0.17 0.80 2.94; H -0.62 0.16 3.04; N 0.26 0.79 -3.29; N -1.23 -3.42 0.16; N -0.86 -2.37 2.93; B -2.37 -1.06 -3.03; H -2.50 2.91 -1.53; Si -2.72 -3.03 -0.77; C -2.08 -2.63 -2.50; N -3.99 -1.80 -0.36; N -3.80 -0.72 -3.01", "rates": {"25 °C": {"log10_prefactor_per_s": 13.0, "log10_rate_once_there_per_s": 4.8, "log10_rate_at_1_bar_per_s": 4.8, "its_range_over_the_methods": [3.7, 4.8], "free_energy_of_reaction_eV": -0.52}, "400 °C": {"log10_prefactor_per_s": 12.3, "log10_rate_once_there_per_s": 8.7, "log10_rate_at_1_bar_per_s": 7.0, "its_range_over_the_methods": [5.6, 7.0], "free_energy_of_reaction_eV": 0.07}, "900 °C": {"log10_prefactor_per_s": 12.1, "log10_rate_once_there_per_s": 10.0, "log10_rate_at_1_bar_per_s": 6.3, "its_range_over_the_methods": [5.5, 6.3], "free_energy_of_reaction_eV": 0.85}}}}], "run_times": ["r²SCAN+rVV10 relaxation of the film alone, in VASP, 3 runs (124 atoms): 231 to 258 s each on 16 vCPUs (AMD EPYC, Intel Xeon).", "a search for the reaction's paths with the learned potential PET-MAD and D3(BJ), 3 runs (126 atoms): 7,974 to 8,511 s each on 8 vCPUs (AMD EPYC).", "r²SCAN+rVV10 search for the saddle and its two sides, in VASP, with the learned potential PET-MAD choosing the steps, 5 runs (126 atoms): 1,633 to 3,521 s each on 16 vCPUs (AMD EPYC, Intel Xeon).", "r²SCAN+rVV10 relaxation of the products, in VASP, with the learned potential PET-MAD choosing the steps, 5 runs (126 atoms): 139 to 457 s each on 16 vCPUs (AMD EPYC, Intel Xeon).", "single points in r²SCAN+rVV10, then rev-vdW-DF2, then r²SCAN, then PBE0-D3(BJ), in VASP, 18 runs (2 to 126 atoms): 238 to 1,534 s each on 16 vCPUs (AMD EPYC, Intel Xeon).", "r²SCAN+rVV10 vibrations of the reacting atoms, by finite differences, in VASP, 20 runs (124 to 126 atoms): 489 to 1,895 s each on 16 vCPUs (AMD EPYC, Intel Xeon).", "r²SCAN+rVV10 single points with no spin, opposed spins and as a triplet, in VASP, 10 runs (126 atoms): 401 to 722 s each on 16 vCPUs (AMD EPYC, Intel Xeon).", "r²SCAN+rVV10 relaxation of the film once the gas is taken out, in VASP, with the learned potential PET-MAD choosing the steps, 5 runs (124 atoms): 185 to 209 s each on 16 vCPUs (AMD EPYC).", "r²SCAN+rVV10 relaxation and vibrations of the free gas, in VASP (2 atoms): 341 s on 16 vCPUs (Intel Xeon)."]}